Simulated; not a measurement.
{"material": "amorphous Al₂SiO₅", "defect": "La in place of Al", "method": "These results are calculated by density functional theory, in the hybrid HSE06 unless a key names another functional. The film is modelled by 6 periodic cells, with no surface, which were chosen from 8 for a low energy, a wide gap and few dangling bonds. First the learned potential PET-MAD-S 1.6 quenched them from the melt at about 70 K/ps, with springs to keep hot anions from pairing. r²SCAN then aged each by keeping whichever of over 100 local disturbances lowered it, and r²SCAN+rVV10 relaxed it to zero stress. Plain r²SCAN then relaxed its atoms once more. Each site is a random Al atom of a cell. The film only relaxes about the defect, and isn't melted or annealed with it, so an impurity that was there during growth may be bonded otherwise. Our plane-wave PAW DFT code relaxed each charge at fixed volume and spin, first in r²SCAN (500 eV) from distorted starts and from the neighbouring charges' structures, and then in HSE06 (450 eV) from the best of those, at the k-point (¼, ¼, ¼), with Γ too for the band edges. Spin–orbit coupling and zero-point motion are left out. Charged cells have Kumagai and Oba's correction, and vertical levels that of Gake et al., both in our own code, with the film's dielectric constants from perturbation theory in r²SCAN, at Γ in one to three of its cells.", "known_error": "In our tests, mostly on vacancies, H and main-group guests in oxides and nitrides, a site's thermodynamic level in HSE06 moved by 0.05 eV in VASP at the same structures (root mean square), by 0.2 in a cell four times as large, and by 0.2 with 60% more starts, which moved a mean of six sites by 0.1. Most hardly moved, and a few by 1 eV or more. Those starts moved HSE06's vertical levels by 0.4 eV, and formation energies in both HSE06 and r²SCAN by 0.2, apart from two sites in Si₃N₄. Where we compared them, HSE06's gaps of such cells lay from about 1.5 eV under measured ones (SiO₂ and AlN) to about 1 over (Nb₂O₅), so whether a level near an edge is in a real film's gap isn't settled.", "check_against_measurements": "In HSE06, eleven vertical levels in amorphous oxides were 0.9 eV from measured absorption, photoemission and detrapping energies (root mean square), which misses our bar of 0.6, though an absorption also has the attraction that these leave out. The error in a change was 1.2 eV, against 2.1 for predicting none. HSE06's thermodynamic levels in two silicate glasses failed against redox potentials in melts: under 80% of pairs were in order, and changes were worse than predicting none. A melt compensates each charge and these cells don't, and the errors follow the defect's charge, by about 1 eV for each unit.", "warnings": ["Some of these results are doubtful; see the notes after them."], "definitions": "A level is the Fermi level at which two relaxed charges are equal in energy, whatever barrier lies between them. A vertical level keeps the atoms of its first charge, and has no attraction between electron and hole. Each method's edges are its own highest filled and lowest empty levels of the same cell with nothing added. They can be tail states, and they and the film's own traps can lie on the miscoordinated atoms that a fast quench leaves. U is the level at which a charge gains an electron less that at which it loses one. It is given only at sites where every carrier is on or beside the defect, and the spin on the La changes in both steps with no bond between anions made or broken, so its mean needn't be the difference of the mean levels. A carrier counts as spread if under about half of it lies in a sphere of 15 atoms' volume. So small a cell can't hold a shallow, hydrogen-like state. A state with no unpaired electron is spin-restricted. Each method has its own state of each charge, which is the lowest that it found, except that one with a spread carrier has to be 0.7 eV lower to count, and one with a carrier trapped elsewhere 0.5 eV. Charges that weren't tried can be lower, as the film itself can trap further carriers. A bond is any contact within 0.45 Å of the covalent radii's sum that no third atom bridges at over 80°. Formation energies have the Fermi level at the method's own valence edge, and exchange atoms with double hcp La and fcc Al. They leave out what the glass itself gained, where undoing the defect shows a gain. If the La held all the change, its formal valence would be the charge plus 3. An atom's spin or share is that in its Voronoi cell.", "charges_tried": ["+1", "0", "−1"], "site": "1 of 6", "place_angstrom": [9.61, 1.82, 4.29], "bonds_of_the_Al_that_was_there_in_r2scan": "O at 1.69, O at 1.71, O at 1.77, O at 1.82 Å", "the_host_cells_atoms_by_number_of_bonds_in_r2scan": {"Al": {"4": 12, "5": 13, "6": 3}, "O": {"2": 24, "3": 45, "4": 1}, "Si": {"4": 14}}, "structure_before_relaxing_made_from_the_r2scan_host": {"lattice_angstrom": [[10.888, -0.079, 0.118], [-0.082, 11.377, -0.015], [0.118, -0.008, 10.495]], "positions_angstrom": {"Al1": [5.5, 3.49, 6.56], "Al2": [3.25, 6.73, 4.83], "Al3": [6.66, 0.63, 7.4], "Al4": [4.6, 1.28, 4.13], "Al5": [5.58, 9.27, 8.54], "Al6": [2.95, 8.2, 7.09], "Al7": [7.07, 10.8, 4.66], "Al8": [3.41, 3.93, 8.96], "Al9": [7.32, 7.3, 9.79], "Al10": [5.55, 6.61, 2.05], "Al11": [2.22, 10.09, 4.27], "Al12": [3.29, 8.35, 0.02], "Al13": [3.8, 2.05, 1.01], "Al14": [4.62, 9.95, 5.51], "Al15": [9.02, 7.96, 2.28], "Al16": [9.33, 3.24, 0.22], "Al17": [4.74, 3.98, 3.48], "Al18": [0.73, 3.46, 8.5], "Al19": [0.29, 7.69, 0.63], "Al20": [0.45, 5.85, 3.08], "Al21": [9.62, 0.6, 8.81], "Al22": [5.57, 4.76, 10.39], "Al23": [9.42, -0.14, 6.18], "Al24": [1.47, 1.46, 10.24], "Al25": [2.8, 3.67, 5.83], "Al26": [2.96, 6.21, 1.85], "Al27": [4.69, -0.07, 9.98], "O28": [5.91, 11.35, 5.91], "O29": [1.87, 6.25, 0.49], "O30": [9.1, 10.78, 9.96], "O31": [1.72, 8.86, 0.59], "O32": [4.51, 9.3, 7.14], "O33": [0.99, 4.33, 2.47], "O34": [4.35, 5.15, 2.04], "O35": [3.22, 8.73, 5.03], "O36": [10.42, 9.11, 1.55], "O37": [6.43, 4.31, 2.99], "O38": [10.54, 5.6, 7.31], "O39": [1.7, 6.98, 6.1], "O40": [3.65, 11.17, 4.59], "O41": [5.31, 0.79, 0.88], "O42": [8.51, 4.02, 7.63], "O43": [0.67, 11.32, 0.34], "O44": [1.83, 0.62, 6.98], "O45": [5.75, 11.18, 8.64], "O46": [1.2, 3.31, 6.74], "O47": [8.55, 3.14, 4.03], "O48": [3.86, 3.46, 7.25], "O49": [7.46, 1.96, 1.91], "O50": [10.23, 4.3, 9.44], "O51": [8.65, 0.37, 4.58], "O52": [5.95, 7.41, 8.39], "O53": [0.13, 1.73, 8.78], "O54": [10.65, 5.82, 4.75], "O55": [7.1, 9.13, 9.48], "O56": [8.29, 8.26, 0.65], "O57": [6.04, 5.1, 6.8], "O58": [0.31, 7.16, 9.46], "O59": [4.07, 7.54, 1.37], "O60": [4.59, 5.35, 8.96], "O61": [3.29, 0.87, 10.16], "O62": [10.76, 2.5, 0.82], "O63": [1.71, 10.34, 2.67], "O64": [2.11, 6.65, 3.3], "O65": [5.18, 2.76, 5.01], "O66": [10.33, 6.69, 2.04], "O67": [6.23, 6.29, 0.43], "O68": [0.82, 10.29, 5.3], "O69": [8.49, 6.39, 8.93], "O70": [5.0, 6.9, 3.96], "O71": [6.0, 9.29, 4.45], "O72": [4.32, 2.37, 2.73], "O73": [2.09, 2.12, 1.46], "O74": [2.94, 7.51, 8.95], "O75": [10.37, 10.71, 7.55], "O76": [4.47, 9.56, 9.96], "O77": [8.22, 9.8, 5.94], "O78": [1.95, 5.09, 8.53], "O79": [2.09, 2.92, 9.43], "O80": [8.64, 4.15, 1.52], "O81": [7.24, 10.61, 1.37], "O82": [10.53, 1.4, 5.81], "O83": [4.4, 3.42, 10.45], "O84": [9.08, 8.65, 3.85], "O85": [10.01, 7.87, 6.25], "O86": [4.07, 6.78, 6.61], "O87": [3.51, 4.82, 4.71], "O88": [7.44, 7.35, 5.41], "O89": [6.46, 2.4, 7.64], "O90": [2.37, 2.19, 4.96], "O91": [6.1, 0.36, 3.41], "O92": [8.39, 0.65, 7.43], "O93": [6.95, 4.0, 9.73], "O94": [1.82, 9.41, 7.62], "O95": [7.05, 7.41, 2.75], "O96": [10.97, 1.81, 3.29], "O97": [8.54, 2.11, 9.55], "Si98": [5.19, 6.17, 7.63], "Si99": [6.59, 0.62, 1.87], "Si100": [9.37, 5.23, 8.34], "Si101": [0.11, 6.65, 5.99], "Si102": [1.21, 1.78, 6.04], "Si103": [7.61, 3.11, 8.62], "Si104": [8.76, 8.36, 5.39], "Si105": [0.76, 2.8, 2.06], "Si106": [6.39, 7.7, 4.22], "Si107": [1.0, 10.53, 6.9], "Si108": [7.76, 3.45, 2.67], "Si109": [1.74, 6.44, 9.34], "Si110": [7.97, 9.81, 0.13], "Si111": [0.88, 10.13, 1.33], "La112": [9.61, 1.82, 4.29]}}, "gap_in_hse06_ev": 5.77, "gap_in_r2scan_ev": 4.63, "levels": [{"charges": "+1/0", "above_valence_edge_in_hse06_ev": 0.17, "below_conduction_edge_in_hse06_ev": 5.6, "above_valence_edge_in_r2scan_ev": -0.47, "notes_on_hse06": ["Here the spin changes on the atoms beside the La, and hardly on the La itself."]}, {"charges": "0/−1", "above_valence_edge_in_hse06_ev": 5.38, "below_conduction_edge_in_hse06_ev": 0.39, "above_valence_edge_in_r2scan_ev": 4.49, "notes_on_hse06": ["Here a carrier lies mainly on the film's atoms beyond the defect's first neighbours at charge −1, in a trap that the film has anyway or that the defect made."]}], "vertical_levels": [{"from_charge": "+1", "to_charge": "0", "above_valence_edge_in_hse06_ev": 2.32, "below_conduction_edge_in_hse06_ev": 3.45}], "states_in_hse06": [{"charge": "+1", "unpaired_electrons": 1, "carriers": "on or beside the defect", "lowest_of_the_charges_tried_at_fermi_levels": "below 0.17 eV", "formation_energy_in_r2scan_ev": -0.17, "correction_included_in_hse06_ev": 0.62, "bonds_of_the_added_La": "O at 2.11, O at 2.41, O at 2.48, O at 2.54, O at 2.62, O at 2.86, O at 3.13 Å", "atoms_with_most_spin": [{"atom": "O96", "spin": 0.73, "from_the_added_atom_angstrom": 2.5, "bonds": "Si at 1.64, La at 2.48 Å"}, {"atom": "O33", "spin": 0.24, "from_the_added_atom_angstrom": 4.1, "bonds": "Si at 1.61, Al at 1.76 Å"}], "other_minima": [{"uncorrected_energy_over_this_in_hse06_ev": -0.37, "unpaired_electrons": 1, "carriers": "some trapped elsewhere in the film"}], "unpaired_electrons_tried_in_either_method": [1], "starts": {"HSE06": 3, "r²SCAN": 9}, "largest_force_ev_per_angstrom": 0.036, "relaxed_positions_of_atoms_that_moved_over_0.15_angstrom": {"Al4": [4.44, 1.36, 4.22], "Al7": [7.08, 11.04, 4.69], "Al10": [5.46, 6.83, 2.04], "Al16": [9.39, 3.13, 0.13], "Al17": [4.66, 3.99, 3.35], "Al22": [5.66, 4.64, 10.81], "Al23": [9.49, 0.01, 6.08], "Al26": [2.9, 6.37, 1.86], "O33": [1.05, 4.52, 2.27], "O34": [4.26, 5.32, 2.11], "O37": [6.13, 4.03, 2.11], "O38": [10.47, 5.48, 7.21], "O44": [1.96, 0.5, 7.09], "O47": [8.0, 3.7, 3.84], "O49": [7.62, 1.84, 1.85], "O51": [8.47, 0.84, 4.83], "O54": [10.63, 5.64, 4.73], "O59": [4.0, 7.7, 1.39], "O62": [10.68, 2.4, 0.99], "O65": [5.23, 2.91, 4.92], "O72": [4.16, 2.37, 2.78], "O77": [8.37, 9.92, 5.73], "O80": [8.64, 4.14, 1.29], "O82": [10.82, 1.25, 5.73], "O84": [9.26, 8.52, 3.8], "O90": [2.68, 2.08, 5.11], "O96": [11.18, 2.73, 3.68], "Si102": [1.43, 1.64, 6.09], "Si105": [0.81, 2.95, 2.01], "Si108": [7.63, 3.44, 2.31], "La112": [9.38, 3.15, 5.34]}}, {"charge": "0", "unpaired_electrons": 0, "lowest_of_the_charges_tried_at_fermi_levels": "above 0.17 eV and below 5.38 eV", "formation_energy_in_r2scan_ev": -0.64, "bonds_of_the_added_La": "O at 2.14, O at 2.23, O at 2.40, O at 2.61, O at 2.77, O at 2.80, O at 3.11, O at 3.17 Å", "unpaired_electrons_tried_in_either_method": [0], "starts": {"HSE06": 2, "r²SCAN": 11}, "largest_force_ev_per_angstrom": 0.027, "relaxed_positions_of_atoms_that_moved_over_0.15_angstrom": {"Al4": [4.48, 1.34, 4.24], "Al7": [7.08, 11.05, 4.72], "Al10": [5.41, 6.83, 2.03], "Al16": [9.47, 3.13, 0.07], "Al19": [0.27, 7.75, 0.48], "Al20": [0.51, 6.02, 3.03], "Al22": [5.68, 4.61, 10.84], "Al23": [9.45, 0.05, 6.11], "Al24": [1.48, 1.53, 10.42], "Al26": [2.81, 6.16, 1.86], "O29": [1.91, 6.54, 0.38], "O31": [1.62, 9.02, 0.39], "O33": [1.42, 4.77, 2.1], "O34": [4.29, 5.28, 2.12], "O37": [6.15, 3.97, 2.05], "O38": [10.43, 5.5, 7.15], "O43": [0.53, 11.48, 0.54], "O44": [1.94, 0.53, 7.1], "O47": [7.94, 3.7, 3.81], "O49": [7.65, 1.78, 1.86], "O51": [8.45, 0.85, 4.86], "O53": [0.05, 1.8, 8.93], "O59": [3.94, 7.62, 1.42], "O61": [3.25, 0.8, 10.37], "O62": [10.9, 2.68, 0.91], "O64": [2.09, 6.83, 3.34], "O65": [5.24, 2.9, 4.94], "O73": [2.11, 2.23, 1.58], "O77": [8.37, 9.93, 5.72], "O80": [8.66, 4.07, 1.26], "O82": [10.79, 1.27, 5.78], "O84": [9.25, 8.53, 3.78], "O90": [2.66, 2.08, 5.09], "O96": [11.07, 2.97, 3.59], "Si102": [1.42, 1.65, 6.09], "Si105": [0.92, 3.2, 2.08], "Si108": [7.65, 3.39, 2.28], "La112": [9.51, 3.21, 5.17]}}, {"charge": "−1", "unpaired_electrons": 1, "carriers": "some trapped elsewhere in the film", "lowest_of_the_charges_tried_at_fermi_levels": "above 5.38 eV", "formation_energy_in_r2scan_ev": 3.86, "correction_included_in_hse06_ev": -0.17, "bonds_of_the_added_La": "O at 2.15, O at 2.24, O at 2.44, O at 2.54, O at 2.75, O at 2.91, O at 3.00, O at 3.11 Å", "atoms_with_most_spin": [{"atom": "Al25", "spin": 0.52, "from_the_added_atom_angstrom": 4.2, "bonds": "O at 1.84, O at 1.85, O at 1.91, O at 2.07 Å"}], "unpaired_electrons_tried_in_either_method": [1], "starts": {"HSE06": 3, "r²SCAN": 10}, "largest_force_ev_per_angstrom": 0.022, "relaxed_positions_of_atoms_that_moved_over_0.15_angstrom": {"Al2": [3.43, 6.72, 4.81], "Al4": [4.18, 1.49, 4.37], "Al7": [7.08, 11.11, 4.72], "Al10": [5.47, 6.87, 2.01], "Al16": [9.53, 2.97, -0.02], "Al17": [4.84, 3.94, 3.35], "Al20": [0.58, 6.04, 3.09], "Al22": [5.63, 4.61, 10.87], "Al23": [9.46, 0.09, 6.09], "Al24": [1.52, 1.53, 10.52], "Al25": [2.68, 4.01, 5.79], "O29": [1.96, 6.58, 0.41], "O31": [1.64, 9.04, 0.41], "O33": [1.5, 4.81, 2.12], "O37": [6.2, 3.88, 2.01], "O38": [10.39, 5.5, 7.14], "O39": [1.62, 7.09, 6.23], "O43": [0.53, 11.5, 0.62], "O44": [1.96, 0.58, 7.07], "O46": [1.08, 3.17, 6.8], "O47": [8.04, 3.75, 3.71], "O49": [7.75, 1.72, 1.85], "O51": [8.42, 0.96, 4.92], "O53": [-0.11, 1.84, 9.08], "O61": [3.26, 0.75, 10.47], "O62": [10.97, 2.74, 0.92], "O64": [2.19, 6.81, 3.38], "O73": [2.14, 2.25, 1.64], "O77": [8.42, 9.98, 5.64], "O78": [1.9, 4.99, 8.67], "O79": [2.17, 2.72, 9.35], "O80": [8.69, 3.98, 1.12], "O81": [7.22, 10.47, 1.29], "O82": [10.82, 1.23, 5.67], "O84": [9.33, 8.5, 3.79], "O87": [3.79, 4.84, 4.58], "O88": [7.52, 7.49, 5.36], "O90": [2.6, 2.23, 5.1], "O93": [6.78, 4.1, 9.66], "O95": [7.08, 7.58, 2.71], "O96": [11.07, 3.07, 3.59], "O97": [8.35, 2.08, 9.53], "Si102": [1.39, 1.72, 6.1], "Si103": [7.46, 3.13, 8.67], "Si104": [8.86, 8.45, 5.3], "Si105": [0.96, 3.25, 2.1], "Si106": [6.45, 7.87, 4.2], "Si108": [7.73, 3.34, 2.21], "La112": [9.51, 3.23, 5.19]}}], "notes_on_the_results": {"warnings": ["HSE06 often shares a hole between two O in silica, as at five of our six sites of Al there, where spin resonance finds it on one."]}}